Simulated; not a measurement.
{"formula": "Pb2Nb2O3(SeO3)4", "space_group": "C2/c", "property": "an insulator's quasiparticle gap, as photoemission measures it", "method": {"name": "G₀W₀, starting from the crystal as relaxed in r²SCAN", "program": "dft", "settings": {"start": "HSE06"}, "as_run": ["G₀W₀ from HSE06, by the DFT code, on the structure that r²SCAN relaxed in the DFT code, with the screening's full dependence on frequency and without spin–orbit coupling or phonons."], "by_quantity": ["band gap, least direct gap: G₀W₀ from HSE06"], "in_general": "One step of many-body perturbation theory corrects a starting functional's band edges for screened exchange and correlation. Excitons, phonons and spin–orbit coupling, which usually lower absorption edges, are left out. Started from r²SCAN it averaged 0.1 eV above 24 simple solids' measured gaps, and started from HSE06 0.3, scattering by 0.2. From r²SCAN, shallow filled d levels left gaps too narrow, by 1.4 eV in CuCl and 0.5 in ZnO, probably partly because our basis is incomplete. The DFT code calculates the quasiparticle levels. Our own scripts extrapolate them in plane waves and k-points, interpolate the corrections onto the crystal's denser bands, and for heavy atoms may estimate spin–orbit coupling from its effect in r²SCAN."}, "notes": ["G₀W₀ from HSE06, by the DFT code, on the structure that r²SCAN relaxed in the DFT code, with the screening's full dependence on frequency and without spin–orbit coupling or phonons."], "values": {"band_gap_by_G₀W₀_from_HSE06_in_eV": 4.93, "least_direct_gap_by_G₀W₀_from_HSE06_in_eV": 4.95, "excess_of_the_least_direct_gap_over_the_band_gap_by_G₀W₀_from_HSE06_in_eV": 0.02}, "structure": {"cell": {"a": 26.686, "b": 7.062, "c": 7.706, "beta": 94.37}, "sites": [["Pb", "8f", 0.2033, 0.1111, 0.3125], ["Nb", "8f", 0.071, 0.492, 0.2385], ["Se", "8f", 0.0797, 0.0754, 0.5147], ["Se", "8f", 0.1888, 0.3911, 0.9384], ["O", "4e", 0, 0.4974, 0.25], ["O", "8f", 0.0747, 0.2286, 0.6891], ["O", "8f", 0.0754, 0.2236, 0.3363], ["O", "8f", 0.0753, 0.4259, 0.0149], ["O", "8f", 0.1407, 0.0221, 0.5307], ["O", "8f", 0.1485, 0.4957, 0.2866], ["O", "8f", 0.217, 0.2343, 0.813], ["O", "8f", 0.2339, 0.4373, 0.4515]], "relaxed_in": "r²SCAN", "starting_structure": "a measured one from the Crystallography Open Database"}, "notes_on_the_results": {"notes": ["Band gap by G₀W₀: 4.93 eV, indirect, from a point near k = (0.47, 0.42, −0.15) to Γ. The least direct gap is 4.95 eV, at a point near k = (0.13, 0.37, −0.08). Other k-points, in another valley or along a flat band, lie so near an edge in energy that whether the gap is direct is too close to tell. Taken at face value, the valence band is 0.05 eV lower at the zone-boundary point k = (0.5, 0.5, −0.5) than at a point near k = (0.47, 0.42, −0.15), and the conduction band is about as high at a point near k = (0, 0.28, 0.06) as at Γ. Here k is in the reciprocal axes of the conventional cell.", "In HSE06, G₀W₀'s two edge states lie 3.86 eV apart. With bare exact exchange in place of HSE06's exchange and correlation they would lie 11.9 eV apart, so screening takes back 7.0 eV. The quasiparticles' weights Z are 0.80 at the top and 0.81 at the bottom.", "Convergence: 9 k-points, with the screening and the empty bands cut off at 100 eV, give an unconverged 4.74 eV. Extrapolating the mesh, from 4 and 9 points, changes that by −0.01 eV. Extrapolating the basis, by runs with harder PAW files and cutoffs of up to 260 eV on a coarser mesh, from r²SCAN, and by a remainder that is fitted to higher cutoffs in small cells, changes it by +0.20 eV. The numerical error is about ±0.06 eV, mostly from the basis.", "Spin–orbit coupling narrows r²SCAN's gap by 0.03 eV."], "on_the_method": {"caveats": ["The numerical error is about ±0.06 eV, mostly from the basis."], "uncertainty_of_the_calculation": {"band gap": "0.06 eV"}}}, "run_times": {"this_calculation": ["G₀W₀@HSE06 quasiparticle energies with their ground state (46 atoms, 4 k-points, 1,852 bands, 100 eV screening cutoff): 1.9 min on 16 vCPUs (Intel Xeon).", "G₀W₀@HSE06 quasiparticle energies with their ground state (46 atoms, 9 k-points, 1,852 bands, 100 eV screening cutoff): 92 s on 60 vCPUs (AMD EPYC).", "G₀W₀@r²SCAN quasiparticle energies with their ground state (46 atoms, 1 k-point, 1,852 bands, 100 eV screening cutoff): 33 s on 4 vCPUs (AMD EPYC).", "G₀W₀@r²SCAN quasiparticle energies with their ground state, 2 runs (46 atoms, 1 k-point): 32 s (1,993 bands, 105 eV screening cutoff) and 78 s (3,709 bands, 165 eV screening cutoff) on 16 vCPUs.", "G₀W₀@r²SCAN quasiparticle energies with their ground state (46 atoms, 1 k-point, 7,117 bands, 260 eV screening cutoff): 2.4 min on 60 vCPUs (AMD EPYC).", "r²SCAN single point with band energies, 2 runs (46 atoms, 15 k-points): 9 s (bands at 3 k-points) and 19 s (bands at 4 k-points) on 16 vCPUs.", "r²SCAN+SOC single point with band energies (46 atoms, 15 k-points, with a search for the band edges over many further k-points): 64 s on 16 vCPUs (Intel Xeon).", "Together these used 5.4 vCPU-hours."]}}